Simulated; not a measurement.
{"material": "amorphous SiO₂/largely crystalline HfO₂ with an oxide layer of 75% Ca and 25% Na", "family": "dipole layers between amorphous silica and largely crystalline hafnia", "design": {"dopant": "Ca", "codopant": "Na", "share": 25}, "added_cations_1e14_per_cm2": {"Ca": 5.44, "Na": 1.81}, "method": "Learned potentials made this structure. NEP89 quenched the two films, and PET-MAD relaxed them, and then, with every mass set to 25 u, melted the middle of the stack at 5000 K, held it at 3200 K for 4.5 ps, cooled it to 1400 K in 9 ps and then to 100 K, and relaxed it. r²SCAN at 500 eV (PAW, Γ point, dipole correction) then relaxed it for up to 12 steps, towards 0.12 eV/Å. Atoms tagged 0 stayed where the potentials put them, and those tagged 2 moved as one body. The undoped stacks' and crystalline oxides' values were calculated beforehand in the DFT code, with the same PAW files. A threshold shift is the vacuum step of a blank, which is the same stack with a layer of HfO₂, less this stack's.", "check_against_measurements": "This method missed its check: for six elements, differences between mean shifts were 0.32 V off, where 0.25 was allowed and predicting no change gives 0.44. That supports a large change's direction, and not its size. The other quantities are unchecked. No measured shift was compared for Ca. No measured shift was compared for Na.", "limits": "There is no silicon channel, gate metal or fixed charge, and the layer was put at the interface by hand. The potentials have no explicit long-range electrostatics. PET-MAD's energies favour large dipoles more than r²SCAN's do, so it probably exaggerates differences between layers. The slab's free faces can set its gap. The melt's height is fixed by an assumed volume for each oxide, which the added thickness mostly repeats.", "note": "This is one small glass. Its step scatters from glass to glass by 0.6 to 1.2 V, depending on the layer, so only the mean of many is a prediction. A state's shares are as the DFT code divides it among the atoms, and another division would give other shares.", "zero_of_the_shifts": "The blank only adds HfO₂ to HfO₂, which should shift nothing, yet its vacuum step lies 0.26 ± 0.05 V from that of the stack with no layer, for an unknown cause. So the zero of these shifts is unsure by about that much, and those from the blank were mostly more negative than the measured ones.", "threshold_shift_of_all_cells_V": {"mean": -1.138, "standard_error": 0.086, "cells": 128, "mean_from_the_stack_with_no_layer": -0.874}, "r2SCAN": {"vacuum_step_hafnia_less_silica_eV": -0.598, "slab_gap_eV": 4.282, "highest_filled_state_shares": {"O": 0.95, "Si": 0.0, "Hf": 0.05, "Ca": 0.0, "Na": 0.0}, "lowest_empty_state_shares": {"O": 0.61, "Si": 0.11, "Hf": 0.09, "Ca": 0.14, "Na": 0.05}, "threshold_shift_V": -0.505, "largest_force_left_eV_per_angstrom": 0.116, "dopants": {"Ca": {"effective_coordination_number": 4.9, "oxygen_bond_angstrom": 2.35, "share_of_its_oxygens_on_Si": 0.5, "share_of_its_oxygens_on_Hf": 0.65}, "Na": {"effective_coordination_number": 3.44, "oxygen_bond_angstrom": 2.33, "share_of_its_oxygens_on_Si": 0.57, "share_of_its_oxygens_on_Hf": 0.43}}, "Si_O_Si_bridges": 42, "oxygens_on_one_Si": 12, "O_O_bonds": 0}, "structure_from_the_learned_potentials": {"cell_angstrom": [10.5, 10.5, 28.0], "elements": "O Si O Si O O Si Si O Si O Si O O O O Si O O O O Si Si O O O Si O O O O O Si O O O O Si O O O O Si O O Si Si Si O O O Si O O Si O O O O O O Si Si O O O O O Si Si Si Si O O O O O Hf O Hf O Hf O O O O Hf O O O Hf O O O Hf Hf O O O O O Hf O O O Hf O O O O O Hf Hf Hf Hf Hf Hf O O Hf O O O O Hf Hf O Hf O O Hf O Hf O O O O Hf Hf Hf O O O O O Ca Ca Na O O O O Ca O Ca O Ca Na Ca", "tags": "110001111000001110101000011001101010100010010100000011001001111111111100121211121111221212211211111221221222122112122122212212122222111122121211111111111111111", "positions_angstrom": [[4.04, 5.712, 17.209], [6.424, 9.628, 13.925], [5.775, 4.204, 5.262], [0.482, 7.724, 5.905], [7.397, 4.171, 7.272], [2.846, 4.087, 9.764], [5.647, 9.516, 10.758], [7.47, 7.16, 15.258], [3.161, 0.984, 12.588], [7.151, 4.893, 5.825], [1.87, 5.605, 8.14], [2.647, 4.184, 8.151], [4.549, 8.046, 6.163], [10.038, 4.964, 7.137], [7.022, 2.8, 9.342], [6.513, 5.366, 10.285], [6.268, 6.791, 9.556], [0.224, 9.252, 5.361], [7.684, 7.588, 9.334], [6.677, 8.81, 7.276], [6.002, 9.489, 12.339], [1.114, 0.074, 5.813], [10.056, 5.0, 5.505], [2.691, 8.866, 8.066], [0.391, 0.531, 7.182], [0.828, 4.717, 11.262], [2.309, 5.338, 10.791], [0.072, 7.45, 7.481], [1.223, 1.496, 5.032], [9.943, 5.962, 9.514], [1.831, 0.873, 10.372], [8.544, 4.627, 5.001], [2.135, 8.439, 9.642], [0.797, 4.043, 5.025], [5.397, 9.429, 15.123], [3.434, 2.932, 5.316], [6.923, 10.0, 9.815], [5.918, 7.465, 6.794], [4.088, 4.281, 7.415], [10.306, 6.548, 5.023], [7.401, 5.2, 17.594], [8.363, 1.619, 7.367], [0.286, 5.98, 8.161], [8.758, 3.988, 10.921], [2.669, 10.062, 5.867], [7.115, 3.867, 10.578], [9.507, 0.617, 7.989], [7.537, 9.067, 8.622], [5.611, 6.534, 8.086], [2.092, 7.518, 5.853], [8.942, 9.605, 8.094], [4.738, 3.371, 6.219], [10.117, 0.007, 11.838], [9.861, 1.06, 9.515], [7.131, 2.637, 7.756], [1.788, 3.089, 7.279], [9.402, 6.184, 12.178], [5.706, 2.26, 6.989], [6.842, 6.506, 5.857], [6.451, 3.034, 11.744], [4.601, 0.231, 10.469], [0.378, 0.131, 10.417], [6.11, 4.467, 14.666], [5.361, 7.941, 10.326], [3.332, 5.294, 11.958], [2.094, 6.875, 10.144], [2.864, 9.108, 10.959], [0.633, 9.124, 9.78], [3.109, 0.229, 11.203], [9.822, 5.268, 10.954], [1.808, 2.898, 5.641], [3.081, 8.616, 6.501], [7.202, 0.566, 13.952], [2.106, 9.095, 22.995], [9.182, 5.548, 19.445], [5.606, 9.093, 22.991], [5.712, 8.051, 18.722], [0.376, 6.975, 18.901], [9.054, 7.962, 18.824], [3.857, 2.696, 22.557], [5.886, 2.745, 18.916], [4.093, 1.57, 18.876], [7.304, 7.917, 16.688], [2.095, 5.688, 19.225], [3.859, 4.165, 21.166], [7.358, 4.164, 21.175], [5.39, 4.316, 17.726], [2.115, 6.652, 22.94], [2.145, 0.611, 19.3], [0.356, 4.168, 21.178], [7.355, 2.691, 22.562], [1.291, 5.53, 14.848], [5.688, 0.22, 19.244], [9.105, 6.651, 22.946], [3.82, 6.954, 18.797], [0.217, 1.53, 18.854], [9.089, 0.241, 19.239], [8.914, 6.425, 15.076], [2.088, 8.276, 19.268], [2.11, 3.844, 22.987], [7.36, 1.439, 20.976], [5.488, 9.467, 17.213], [3.864, 6.694, 20.981], [0.348, 1.442, 20.98], [8.4, 2.517, 17.037], [5.609, 5.283, 21.463], [0.354, 9.414, 21.181], [7.359, 6.692, 20.984], [7.121, 0.326, 17.005], [3.855, 9.413, 21.174], [9.104, 3.843, 22.995], [7.737, 2.114, 15.233], [9.25, 4.184, 17.958], [3.857, 7.945, 22.568], [2.154, 9.601, 17.77], [0.356, 7.947, 22.575], [9.106, 5.284, 21.471], [0.729, 8.183, 17.138], [5.607, 1.4, 22.927], [7.356, 7.944, 22.571], [3.855, 1.439, 20.975], [6.289, 6.086, 14.966], [7.358, 9.411, 21.177], [5.608, 6.649, 22.941], [0.297, 7.039, 15.521], [0.354, 2.696, 22.565], [6.058, 3.438, 15.979], [5.607, 0.027, 21.458], [0.358, 6.694, 20.989], [9.104, 9.095, 22.999], [2.104, 0.031, 21.464], [5.604, 3.842, 22.988], [7.38, 6.849, 18.811], [3.878, 0.305, 17.326], [9.022, 2.786, 19.387], [0.019, 5.734, 17.283], [2.104, 1.404, 22.932], [9.104, 0.031, 21.465], [7.462, 1.475, 18.779], [2.109, 5.284, 21.465], [0.29, 8.586, 14.325], [9.102, 1.401, 22.938], [0.538, 0.297, 17.284], [5.518, 5.58, 19.367], [7.546, 3.888, 14.132], [9.775, 4.515, 13.843], [9.13, 9.522, 17.249], [0.943, 0.396, 13.858], [4.743, 4.248, 13.943], [3.677, 8.333, 17.215], [0.529, 3.146, 17.781], [3.642, 3.166, 17.85], [9.483, 8.363, 12.624], [7.526, 8.368, 14.085], [8.395, 1.613, 12.12], [9.402, 2.186, 14.175], [2.072, 4.549, 17.034], [3.442, 6.061, 14.007], [4.196, 3.154, 12.179]]}, "structure_after_r2SCAN": {"cell_angstrom": [10.5, 10.5, 28.0], "elements": "O Si O Si O O Si Si O Si O Si O O O O Si O O O O Si Si O O O Si O O O O O Si O O O O Si O O O O Si O O Si Si Si O O O Si O O Si O O O O O O Si Si O O O O O Si Si Si Si O O O O O Hf O Hf O Hf O O O O Hf O O O Hf O O O Hf Hf O O O O O Hf O O O Hf O O O O O Hf Hf Hf Hf Hf Hf O O Hf O O O O Hf Hf O Hf O O Hf O Hf O O O O Hf Hf Hf O O O O O Ca Ca Na O O O O Ca O Ca O Ca Na Ca", "tags": "110001111000001110101000011001101010100010010100000011001001111111111100121211121111221212211211111221221222122112122122212212122222111122121211111111111111111", "positions_angstrom": [[4.954, 6.156, 17.18], [7.036, 9.864, 13.891], [5.775, 4.204, 5.262], [0.482, 7.724, 5.905], [7.397, 4.171, 7.272], [2.837, 4.066, 9.748], [5.85, 9.548, 10.862], [8.225, 7.442, 15.206], [3.253, 1.077, 12.542], [7.151, 4.893, 5.825], [1.87, 5.605, 8.14], [2.647, 4.184, 8.151], [4.549, 8.046, 6.163], [10.038, 4.964, 7.137], [7.053, 2.822, 9.338], [6.538, 5.367, 10.283], [6.302, 6.796, 9.565], [0.224, 9.252, 5.361], [7.712, 7.568, 9.273], [6.677, 8.81, 7.276], [6.364, 9.618, 12.398], [1.114, 0.074, 5.813], [10.056, 5.0, 5.505], [2.691, 8.866, 8.066], [0.391, 0.531, 7.182], [0.899, 4.742, 11.331], [2.4, 5.292, 10.814], [0.072, 7.45, 7.481], [1.223, 1.496, 5.032], [10.021, 6.014, 9.542], [2.017, 0.888, 10.237], [8.544, 4.627, 5.001], [2.207, 8.437, 9.678], [0.797, 4.043, 5.025], [6.095, 9.718, 15.155], [3.434, 2.932, 5.316], [7.02, 10.018, 9.812], [5.918, 7.465, 6.794], [4.088, 4.281, 7.415], [10.306, 6.548, 5.023], [8.304, 5.631, 17.54], [8.363, 1.619, 7.367], [0.286, 5.98, 8.161], [8.838, 4.086, 10.862], [2.669, 10.062, 5.867], [7.195, 3.886, 10.57], [9.507, 0.617, 7.989], [7.537, 9.067, 8.622], [5.611, 6.534, 8.086], [2.092, 7.518, 5.853], [8.942, 9.605, 8.094], [4.738, 3.371, 6.219], [10.384, 0.208, 11.844], [9.956, 1.078, 9.482], [7.131, 2.637, 7.756], [1.788, 3.089, 7.279], [9.591, 6.321, 12.194], [5.706, 2.26, 6.989], [6.842, 6.506, 5.857], [6.634, 3.043, 11.777], [4.76, 0.213, 10.565], [0.533, 0.213, 10.375], [6.824, 4.72, 14.548], [5.502, 7.963, 10.448], [3.456, 5.175, 11.957], [2.214, 6.864, 10.197], [2.948, 9.142, 10.972], [0.706, 9.133, 9.858], [3.236, 0.272, 11.18], [9.9, 5.348, 10.991], [1.808, 2.898, 5.641], [3.081, 8.616, 6.501], [7.779, 0.815, 13.889], [3.052, 9.594, 22.943], [10.107, 6.02, 19.384], [6.552, 9.592, 22.939], [6.649, 8.504, 18.716], [1.305, 7.436, 18.838], [9.977, 8.415, 18.683], [4.803, 3.194, 22.505], [6.811, 3.203, 18.864], [5.025, 2.021, 18.825], [8.121, 8.276, 16.605], [3.014, 6.147, 19.168], [4.805, 4.664, 21.114], [8.305, 4.663, 21.123], [6.306, 4.769, 17.683], [3.061, 7.151, 22.887], [3.072, 1.072, 19.241], [1.302, 4.667, 21.126], [8.302, 3.19, 22.51], [2.007, 5.903, 14.709], [6.648, 0.685, 19.177], [10.052, 7.15, 22.894], [4.743, 7.396, 18.767], [1.153, 1.975, 18.79], [10.017, 0.702, 19.15], [9.68, 6.717, 15.052], [2.978, 8.745, 19.226], [3.056, 4.343, 22.935], [8.307, 1.938, 20.923], [6.375, 9.869, 17.196], [4.811, 7.192, 20.929], [1.295, 1.941, 20.928], [9.2, 3.012, 16.995], [6.555, 5.781, 21.411], [1.3, 9.912, 21.129], [8.306, 7.19, 20.932], [8.026, 0.774, 16.867], [4.801, 9.912, 21.122], [10.051, 4.341, 22.943], [8.407, 2.336, 15.304], [10.148, 4.62, 17.918], [4.804, 8.443, 22.516], [3.072, 10.042, 17.716], [1.302, 8.446, 22.522], [10.053, 5.782, 21.419], [1.696, 8.583, 17.022], [6.554, 1.898, 22.875], [8.303, 8.442, 22.519], [4.802, 1.937, 20.923], [7.091, 6.317, 14.916], [8.305, 9.91, 21.125], [6.554, 7.148, 22.888], [1.064, 7.39, 15.481], [1.301, 3.194, 22.513], [6.824, 3.769, 15.921], [6.554, 0.526, 21.406], [1.305, 7.193, 20.937], [10.051, 9.593, 22.947], [3.051, 0.529, 21.412], [6.55, 4.34, 22.936], [8.308, 7.292, 18.749], [4.804, 0.748, 17.288], [9.962, 3.242, 19.342], [0.925, 6.156, 17.237], [3.051, 1.902, 22.88], [10.051, 0.53, 21.413], [8.39, 1.943, 18.734], [3.056, 5.783, 21.413], [0.815, 8.921, 14.297], [10.049, 1.899, 22.886], [1.454, 0.725, 17.224], [6.449, 6.038, 19.314], [8.18, 4.028, 13.932], [10.458, 4.772, 13.868], [10.069, 9.963, 17.123], [1.295, 0.687, 13.847], [5.393, 4.59, 13.904], [4.604, 8.766, 17.229], [1.415, 3.568, 17.673], [4.548, 3.621, 17.842], [10.056, 8.52, 12.566], [8.156, 8.613, 13.995], [8.828, 1.964, 12.216], [10.061, 2.388, 14.243], [2.987, 4.982, 16.998], [4.062, 6.353, 13.721], [4.498, 3.197, 12.446]]}, "run_times": ["melt and quench of 2 cells with the learned potential PET-MAD, 64 runs (159 atoms): 2,047 to 5,089 s each on 4 vCPUs (AMD EPYC, Intel Xeon).", "r²SCAN relaxation, 128 runs (159 atoms): 94 to 1,174 s each on 16 vCPUs (AMD EPYC, Intel Xeon).", "HSE06 single point, 4 runs (159 atoms): 416 to 817 s each on 16 vCPUs (AMD EPYC, Intel Xeon)."]}